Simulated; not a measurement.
{"formula": "C6H3Br3N2", "space_group": "Pca2_1", "property": "refractive index and optical absorption", "method": {"name": "r²SCAN+rVV10 by independent particles, moved to HSE06's gap, without excitons, local fields, phonons or spin–orbit coupling", "program": "dft", "known_error": "In our tests on three crystals of molecules or rare-gas atoms the refractive index was 6 to 9% too high, partly because their relaxed cells are denser than the measured ones."}, "notes": ["Local fields, which are strong in a molecule or a molecular ion, would lower the index most along its bonds, and can halve the birefringence.", "The onsets rest on HSE06's gap, which is too narrow in such crystals, and leave out excitons, which lower a real edge and so take back much of that error, or reverse it. In our two tests, that gap lay 0.3 and 0.4 eV above the measured edge of absorption.", "Coordinates of k are in the reciprocal axes of the conventional cell.", "The remaining notes are on the crystal's structure and ground state.", "In a crystal of molecules, the gap in r²SCAN+rVV10 was typically 35 to 45% narrower than by G₀W₀ in our tests."], "values": {"refractive_index_at_long_wavelengths": 1.81, "electronic_permittivity": 3.29, "refractive_index_at_589_nm": 1.85, "refractive_index_at_589_nm_by_polarisation": {"along a": 1.73, "along b": 1.9, "along c": 1.9}, "birefringence_at_long_wavelengths": 0.159, "birefringence_at_589_nm": 0.171, "abbe_number": 32, "onset_of_direct_absorption_at_1_per_μm_eV": 4.77, "onset_above_band_gap_eV": 0.09, "onset_of_direct_absorption_at_10_per_μm_eV": 5.25, "direct_absorption_at_589_nm_per_μm": 0, "efficiency_of_an_ideal_solar_cell_0.5_μm_thick_by_direct_absorption_percent": 0.0}, "structure": {"cell": {"a": 7.612, "b": 7.039, "c": 15.583}, "sites": [["C", "4a", 0.0938, 0.1229, 0], ["C", "4a", 0.1097, 0.4108, 0.3086], ["C", "4a", 0.1589, 0.2808, 0.0406], ["C", "4a", 0.1739, 0.3269, 0.6805], ["C", "4a", 0.207, 0.3737, 0.2502], ["C", "4a", 0.2194, 0.0226, 0.1126], ["H", "4a", 0.024, 0.445, 0.3606], ["H", "4a", 0.0611, 0.2469, 0.7045], ["H", "4a", 0.1228, 0.4555, 0.6505], ["N", "4a", 0.1321, 0.9625, 0.0454], ["N", "4a", 0.2418, 0.2137, 0.1137], ["Br", "4a", 0.0286, 0.8891, 0.3966], ["Br", "4a", 0.1474, 0.5393, 0.0171], ["Br", "4a", 0.1908, 0.8684, 0.6993]], "relaxed_in": "r²SCAN+rVV10", "starting_structure": "a measured one from the Crystallography Open Database"}, "ground_state": {"method": "r²SCAN+rVV10", "program": "dft", "energy_above_hull_meV_per_atom": 469, "magnetic_order": "none"}, "notes_on_the_results": {"notes": ["Every transition is moved up by 0.93 eV, which makes the least direct gap 4.71 eV, as in HSE06. The band gap in HSE06 is 4.68 eV, and without phonons nothing is absorbed between the two.", "The transition across r²SCAN+rVV10's least direct gap, at a point near k = (0.33, 0.5, 0), is weak: its Kane energy 2|p|²/m is 0.04 eV, as a mean over polarisations (0.00 along a, 0.00 along b and 0.12 along c). That is summed over the 2 transitions within about 0.03 eV of the lowest. The first transition at that point whose mean Kane energy is 1 eV or more lies 0.68 eV higher.", "Some polarisation reaches 1 per μm at 4.73 eV, and at 4.84 eV all of them do, a spread of 0.11 eV. By axis, it is first reached at 4.84 eV along a, 4.77 eV along b and 4.73 eV along c.", "Up to 12 eV, the mean ε₂, smoothed by 0.1 eV, has 5 peaks, of which the lowest in energy and the most prominent are 2.5 at 5.4 eV, 3.5 at 6.9 eV, 4.2 at 8.3 eV and 4.9 at 10.2 eV."]}, "run_times": {"this_property": ["HSE06 single point with band energies (56 atoms, 8 k-points, bands at 5 k-points): 74 s on 32 vCPUs (Intel Xeon).", "r²SCAN+rVV10 single point with independent-particle optics (56 atoms, 24 k-points, 12-point k-mesh for the optics, 290 bands, k·p interpolation between the k-points): 2.4 min on 16 vCPUs (Intel Xeon).", "r²SCAN+rVV10 single point with independent-particle optics (56 atoms, 24 k-points, 1 k-point for the optics, 98 empty bands): 93 s on 16 vCPUs (Intel Xeon).", "Together these used 1.7 vCPU-hours."]}}